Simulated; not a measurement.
{"series": "Reductive elimination of H–NEt2 from MH3(NEt2), in the gas", "what_changes": "the central atom, M", "about": "These values are gathered from the members' own records, and the series may have further members that aren't given here. A pair of members is compared in the methods that have both. The methods disagree on it if two put it in opposite orders, each by more than any stated margin, and it's otherwise too close to tell if one is within that margin. Signs are counted likewise. A percentage is null where the mean size is within the margin. Agreement between methods doesn't show that they're right.", "quantities": [{"quantity": "the reaction's enthalpy at 298 K, in kJ/mol", "methods_and_checks": ["Single points, in Gaussian bases, on PBE0-D3(BJ) structures, with shared vibrational and spin–orbit terms. CCSD(T) is in a triple-zeta basis, with MP2's correction to quadruple zeta. A member may never have been made. The check that follows covers only the members that are marked as within it. On 16 measured enthalpies of reductive elimination (of H2, CH4, SiH4 or a halogen, mostly from groups 13 and 14), ωB97M-V is off by a mean of 11 kJ/mol (3.7%), and passes the marks that were set beforehand."], "members": [{"member": "SiH3(NEt2)", "ωB97M-V": 262.3, "PBE0-D3(BJ)": 274.0, "r²SCAN-D4": 282.0, "ωB97M(2)": 267.4, "CCSD(T)": 265.2}, {"member": "GeH3(NEt2)", "ωB97M-V": 134.4, "PBE0-D3(BJ)": 145.8, "r²SCAN-D4": 154.1, "ωB97M(2)": 146.9, "CCSD(T)": 143.6}, {"member": "SnH3(NEt2)", "ωB97M-V": 61.6, "PBE0-D3(BJ)": 63.4, "r²SCAN-D4": 69.1, "ωB97M(2)": 66.6, "CCSD(T)": 61.4}], "agreement": {"margin": 4.0, "all methods": {"on_each_member's_sign": {"agree": 3, "disagree": 0}, "on_each_pair's_order": {"agree": 3, "disagree": 0}}, "PBE0-D3(BJ) against ωB97M-V": {"on_each_member's_sign": {"agree": 3, "disagree": 0}, "on_each_pair's_order": {"agree": 3, "disagree": 0}, "mean_difference": 8.3, "mean_absolute_difference_as_percent_of_the_mean_size": 5.4, "mean_absolute_difference_in_changes_between_members_as_percent_of_their_mean_size": 4.9}, "r²SCAN-D4 against ωB97M-V": {"on_each_member's_sign": {"agree": 3, "disagree": 0}, "on_each_pair's_order": {"agree": 3, "disagree": 0}, "mean_difference": 15.6, "mean_absolute_difference_as_percent_of_the_mean_size": 10.2, "mean_absolute_difference_in_changes_between_members_as_percent_of_their_mean_size": 6.1}, "ωB97M(2) against ωB97M-V": {"on_each_member's_sign": {"agree": 3, "disagree": 0}, "on_each_pair's_order": {"agree": 3, "disagree": 0}, "mean_difference": 7.53, "mean_absolute_difference_as_percent_of_the_mean_size": 4.9, "mean_absolute_difference_in_changes_between_members_as_percent_of_their_mean_size": 3.7}, "CCSD(T) against ωB97M-V": {"on_each_member's_sign": {"agree": 3, "disagree": 0}, "on_each_pair's_order": {"agree": 3, "disagree": 0}, "mean_difference": 3.97, "mean_absolute_difference_as_percent_of_the_mean_size": 2.7, "mean_absolute_difference_in_changes_between_members_as_percent_of_their_mean_size": 4.7}}}, {"quantity": "the saddle point's enthalpy over the separate reactants at 298 K, in kJ/mol", "methods_and_checks": ["Single points, in Gaussian bases, on PBE0-D3(BJ) structures, with shared vibrational and spin–orbit terms. CCSD(T) is in a triple-zeta basis, with MP2's correction to quadruple zeta. A member may never have been made. The check that follows covers only the members that are marked as within it. A check on 9 measured activation energies (of β-hydride elimination from alkyls of B, Al and Ga, and of the decay of SiH4, Si2H6 and GeH4) missed its marks, as only 5 gave a saddle in PBE0. With ωB97M-V added for such saddles, 9 of the same cases give one, and ωB97M-V is off by a mean of 10 kJ/mol (6.3%), and most on Si2H6, whose saddle lies under its products. Its changes between like molecules are 83% off, and too few are clear for a verdict."], "members": [{"member": "SiH3(NEt2)", "ωB97M-V": 272.5, "PBE0-D3(BJ)": 257.7, "r²SCAN-D4": 251.9, "ωB97M(2)": 275.2, "CCSD(T)": 272.2}, {"member": "GeH3(NEt2)", "ωB97M-V": 214.8, "PBE0-D3(BJ)": 201.7, "r²SCAN-D4": 192.7, "ωB97M(2)": 216.3, "CCSD(T)": 211.3}, {"member": "SnH3(NEt2)", "ωB97M-V": 188.9, "PBE0-D3(BJ)": 171.2, "r²SCAN-D4": 160.6, "ωB97M(2)": 186.1, "CCSD(T)": 178.4}], "agreement": {"margin": 4.0, "all methods": {"on_each_member's_sign": {"agree": 3, "disagree": 0}, "on_each_pair's_order": {"agree": 3, "disagree": 0}}, "PBE0-D3(BJ) against ωB97M-V": {"on_each_member's_sign": {"agree": 3, "disagree": 0}, "on_each_pair's_order": {"agree": 3, "disagree": 0}, "mean_difference": -15.2, "mean_absolute_difference_as_percent_of_the_mean_size": 6.7, "mean_absolute_difference_in_changes_between_members_as_percent_of_their_mean_size": 5.5}, "r²SCAN-D4 against ωB97M-V": {"on_each_member's_sign": {"agree": 3, "disagree": 0}, "on_each_pair's_order": {"agree": 3, "disagree": 0}, "mean_difference": -23.7, "mean_absolute_difference_as_percent_of_the_mean_size": 10.5, "mean_absolute_difference_in_changes_between_members_as_percent_of_their_mean_size": 9.2}, "ωB97M(2) against ωB97M-V": {"on_each_member's_sign": {"agree": 3, "disagree": 0}, "on_each_pair's_order": {"agree": 3, "disagree": 0}, "mean_difference": 0.467, "mean_absolute_difference_as_percent_of_the_mean_size": 1.0, "mean_absolute_difference_in_changes_between_members_as_percent_of_their_mean_size": 6.6}, "CCSD(T) against ωB97M-V": {"on_each_member's_sign": {"agree": 3, "disagree": 0}, "on_each_pair's_order": {"agree": 3, "disagree": 0}, "mean_difference": -4.77, "mean_absolute_difference_as_percent_of_the_mean_size": 2.1, "mean_absolute_difference_in_changes_between_members_as_percent_of_their_mean_size": 12.2}}}]}